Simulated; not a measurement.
{"subject": "A step of wet etching: the Si–B bond of SiH₂(OH)–BH₃⁻, attacked in water by water, helped by NH₃, with 3 further water molecules", "context": "The cluster is a free molecule that stands for one site of boron-doped silicon, with no lattice to hold it. The etchant is met in ammonia and the SC-1 clean. Clusters and etchants are crossed systematically, so this needn't be a workable etch, and one step's rate isn't a film's etch rate.", "cluster_smiles": "O[SiH2:1][BH3-:2]", "etchant_smiles": "[OH2:3].N", "numbered_atoms": "1 is the centre, 2 leaves it, and 3 or an atom like it attacks. Protons on N, O, S and halogens are free to move, so the names are of the starting forms.", "total_charge": -1, "method": {"search": "A learned potential (OrbMol-v2), with a correction for the solvent that we fitted to DFT, searched at random for the complexes, intermediates and saddles, with protons passing directly or by way of the other molecules. It kept only paths on which the named etchant breaks the named bond, though a water may bind the centre too, and which leave the cluster's other bonds whole. So an attack by another of the molecules, on another bond or on a capping group may be faster. Most of that search ran on a quicker network that we taught to copy the potential, which then refined the lowest. All structures are closed shells, so no path by way of radicals, or of the solid's own electrons and holes, was searched.", "structures_and_vibrations": "B3LYP-D4 in PySCF, in a C-PCM continuum of water with SMD's radii (but at least 2 Å for metals), then converged the lowest candidates, followed each saddle downhill to both its ends by relaxations in short steps, and gave the vibrations, by differences of its forces. Its basis is def2-SVP on H to F, and def2-TZVP on heavier atoms without the main groups' f functions, with diffuse functions on N, chalcogens and halogens. Every structure, vibration and energy here is from DFT or beyond. ", "energies": "Final energies are single points by PySCF, in the def2-TZVPD basis with density fitting, in SMD's continuum of water at 25 °C, with SMD18's radii for Br and I and at least 2 Å for each metal. Elements past Kr have def2's scalar-relativistic core potentials, and there is no other relativity, no spin–orbit coupling and no counterpoise correction. The second continuum is C-PCM, with 1.2 times the van der Waals radii (1.32 Å for H, and at least 2.4 Å for metals) and no surface tensions. The values in a vacuum are on the same structures. There most ions with two or more negative charges don't bind their last electrons, which only the basis holds in. CCSD(T) is a composite estimate of its basis limit in a vacuum, with ωB97M-V's solvation energy added: Hartree–Fock in quadruple zeta, MP2's correlation extrapolated from triple and quadruple zeta (both by PySCF), and Psi4's DLPNO-CCSD(T) less its local MP2 in triple zeta, with its normal cut-offs, but for a tight one on pairs and looser ones on triples. The bases are jun-cc-pV(n+d)Z for H, B to F and Al to Cl, cc-pwCVnZ for the d block, and aug-cc-pwCVnZ less its highest diffuse shell for the heavier p block, with core potentials from Cu on. The d block's outer cores and the heavier p block's d shells are correlated, and other cores are frozen. On 14 small reactions of ours, the local approximation was 0.014 eV (0.6% of their mean size) from canonical CCSD(T) on average, and at most 0.04 eV (3%), and bound every complex a little too weakly.", "charges_and_bond_orders": "Charges, Wiberg's bond orders (both in intrinsic atomic orbitals) and frontier levels are ωB97M-V's in SMD. Atoms are numbered by their lines in that point's own structure, and angles are in degrees.", "free_energies": "A free energy adds to each method's energy the zero-point and thermal terms of a rigid rotor and harmonic oscillator, with Grimme's free-rotor entropy for soft modes, at 1 mol/L. Each state is the lowest arrangement that was found for it, with no symmetry number or entropy of conformers, so values are for one bond. Changes of conformer and of hydrogen bonds, the moves of protons away from an intermediate's centre or within the reactants' and products' complexes, and a metal's uptake of water are all taken to be fast.", "barriers_and_rates": "The barrier is the largest rise in free energy along the path, from the separate reactants, their complex, or any intermediate that is reached before that rise's top. B3LYP-D4, with estimated thermal terms, judges which minima off the path are so reached. But where such a minimum seemed deep enough to raise the barrier, and its way in lay within about 30 kJ/mol of that top, ωB97M-V at 25 °C settles it for all methods. Every method's barrier is along the path that is lowest by ωB97M-V, which needn't be its own lowest. Rates are Eyring's, with no tunnelling or recrossing. The continuum is that of pure water at 25 °C at every temperature, which is a rough stand-in for a hot or concentrated bath, and its own entropy is counted in the energy. Bringing molecules together costs a gas's entropy here, so a barrier from the separate reactants probably grows too fast with temperature, by roughly 15 kJ/mol in 100 K, and these rates give no reliable activation energy."}, "known_errors": "These calculations missed their check against measurements, in every method. On 31 measured rates of molecules in water, ωB97M-V's barriers are 13 kJ/mol (17%) off on average, which is over a hundredfold in rate. It orders 49 of 53 clearly different pairs of molecules' rates rightly, but its differences are about as far off as the measured ones are large. Against 19 etch rates of Si, Ge and their compounds, each taken as one site's barrier, it's 27 kJ/mol (30%) off, and orders only 16 of 21 clear pairs rightly, so it doesn't predict selectivities. Its 22 activation energies are 30 kJ/mol (51%) too low on average. No molecule tested an oxidation, fluoride's attack on Si, or any bond of Si or Ge but Si–O, and nothing tested HfO₂, ZrO₂, a low-k film or any III–V compound but AlN. Water's own path also runs in such a bath, so a barrier above water's doesn't mean that this etchant slows the step. In our own tests, three new searches in place of the one, with an earlier and less thorough way of following them up, moved 102 barriers by 4 kJ/mol (6%) on average, 13 of them by over 10, and by at most 26. Converging and vibrating the structures again in a triple-zeta basis on every atom moved 21 smaller cases' barriers by 1.2 kJ/mol (1.4%) on average, and by at most 4. The forces leave out the grid's response. Adding it, on a finer grid, moved 34 structures' free energies by 0.3 kJ/mol on average (0.4% of a typical barrier), and by at most 3.", "separate_reactants": {"about": "The zero of every level is the cluster alone at 1 mol/L, and the etchant together with its waters at 1 mol/L, each in the continuum.", "cluster": {"centre": "Si2", "centre's_charge": 0.96, "centre's_neighbours": [{"atoms": "Si2–B1", "group": "BH₃, which leaves", "length_ang": 1.992, "bond_order": 1.02, "charge": -0.78}, {"atoms": "Si2–O3", "group": "OH", "length_ang": 1.71, "bond_order": 0.7, "charge": -0.94, "hydrogen_bonds_accepted": 0, "angle_from_the_leaving_atom": 115}, {"atoms": "Si2–H7", "group": "H", "length_ang": 1.504, "bond_order": 0.9, "charge": -0.21, "angle_from_the_leaving_atom": 117}, {"atoms": "Si2–H8", "group": "H", "length_ang": 1.509, "bond_order": 0.88, "charge": -0.23, "angle_from_the_leaving_atom": 115}], "highest_filled_eV": -8.628, "lowest_empty_eV": 1.025}, "etchant_with_its_waters": {"molecules": "NH₃ + 4 H₂O", "highest_filled_eV": -10.638, "imaginary_modes_counted_as_real_per_cm": ["34i"]}}, "mechanism": "direct: no adduct of the new group was found to lie on the path", "lowest_path_found": [{"point": "the reactants' complex", "molecules": "BSiH₆O⁻ + NH₃ + 4 H₂O", "free_energy_at_25_C_kJ_per_mol": {"ωB97M-V": 24.4, "PBE0-D3(BJ)": 19.4, "r²SCAN-D4": 18.0, "LC-ωPBE-D3(BJ)": 24.8, "CCSD(T)": 25.1, "ωB97M-V in C-PCM": 22.1}, "energy_without_thermal_terms_by_ωB97M-V_kJ_per_mol": -34.4, "centre": "Si2", "centre's_charge": 0.92, "centre's_neighbours": [{"atoms": "Si2–B3", "group": "BH₃, which leaves", "length_ang": 1.992, "bond_order": 1.03, "charge": -0.76}, {"atoms": "Si2–O1", "group": "OH", "length_ang": 1.705, "bond_order": 0.69, "charge": -0.87, "hydrogen_bonds_accepted": 2, "angle_from_the_leaving_atom": 114}, {"atoms": "Si2–H10", "group": "H", "length_ang": 1.509, "bond_order": 0.89, "charge": -0.22, "angle_from_the_leaving_atom": 115}, {"atoms": "Si2–H11", "group": "H", "length_ang": 1.508, "bond_order": 0.9, "charge": -0.21, "angle_from_the_leaving_atom": 116}]}, {"point": "saddle 1", "what": "Between the two ends of its descents, H22 moves from O7 to B3 and H23 moves from N5 to O7.", "unstable_mode_per_cm": "487i", "that_mode_mostly_changes": ["O7–H22", "B3–H22"], "free_energy_at_25_C_kJ_per_mol": {"ωB97M-V": 148.9, "PBE0-D3(BJ)": 131.2, "r²SCAN-D4": 120.3, "LC-ωPBE-D3(BJ)": 141.8, "CCSD(T)": 152.3, "ωB97M-V in C-PCM": 146.9}, "energy_without_thermal_terms_by_ωB97M-V_kJ_per_mol": 97.8, "centre": "Si2", "centre's_charge": 0.97, "centre's_neighbours": [{"atoms": "Si2–B3", "group": "BH₃, which leaves", "length_ang": 2.016, "bond_order": 0.95, "charge": -0.61}, {"atoms": "Si2–O1", "group": "O", "length_ang": 1.636, "bond_order": 0.85, "charge": -1.02, "hydrogen_bonds_accepted": 3, "angle_from_the_leaving_atom": 119}, {"atoms": "Si2–H10", "group": "H", "length_ang": 1.511, "bond_order": 0.86, "charge": -0.24, "angle_from_the_leaving_atom": 110}, {"atoms": "Si2–H11", "group": "H", "length_ang": 1.511, "bond_order": 0.87, "charge": -0.22, "angle_from_the_leaving_atom": 106}], "other_changing_bonds": [{"atoms": "B3–H22", "length_ang": 1.569, "bond_order": 0.3}, {"atoms": "O7–H22", "length_ang": 1.481, "bond_order": 0.22}, {"atoms": "O7–H23", "length_ang": 1.021, "bond_order": 0.68}]}, {"point": "intermediate 1", "what": "an intermediate with the bond whole", "molecules": "BSiH₆O⁻ + NH₃ + 4 H₂O", "free_energy_at_25_C_kJ_per_mol": {"ωB97M-V": 52.1, "PBE0-D3(BJ)": 53.9, "r²SCAN-D4": 43.5, "LC-ωPBE-D3(BJ)": 57.3, "CCSD(T)": 50.2, "ωB97M-V in C-PCM": 52.9}, "energy_without_thermal_terms_by_ωB97M-V_kJ_per_mol": -0.4, "centre": "Si2", "centre's_charge": 1.24, "centre's_neighbours": [{"atoms": "Si2–B3", "group": "BH₄, which leaves", "length_ang": 2.404, "bond_order": 0.27, "charge": -0.35}, {"atoms": "Si2–O1", "group": "O", "length_ang": 1.589, "bond_order": 0.99, "charge": -1.04, "hydrogen_bonds_accepted": 3, "angle_from_the_leaving_atom": 127}, {"atoms": "Si2–H10", "group": "H", "length_ang": 1.479, "bond_order": 0.88, "charge": -0.18, "angle_from_the_leaving_atom": 93}, {"atoms": "Si2–H11", "group": "H", "length_ang": 1.479, "bond_order": 0.87, "charge": -0.19, "angle_from_the_leaving_atom": 92}]}, {"point": "saddle 2", "what": "Between the two ends of its descents, Si2–O6 forms, Si2–B3 breaks, H21 moves from O6 to O7 and H22 moves from O7 to N5.", "unstable_mode_per_cm": "97i", "that_mode_mostly_changes": ["Si2–O6"], "free_energy_at_25_C_kJ_per_mol": {"ωB97M-V": 62.5, "PBE0-D3(BJ)": 69.0, "r²SCAN-D4": 54.1, "LC-ωPBE-D3(BJ)": 72.5, "CCSD(T)": 65.6, "ωB97M-V in C-PCM": 60.6}, "energy_without_thermal_terms_by_ωB97M-V_kJ_per_mol": 3.5, "centre": "Si2", "centre's_charge": 1.24, "centre's_neighbours": [{"atoms": "Si2–B3", "group": "BH₄, which leaves", "length_ang": 2.587, "bond_order": 0.2, "charge": -0.35}, {"atoms": "Si2–O1", "group": "O", "length_ang": 1.589, "bond_order": 1.0, "charge": -1.08, "hydrogen_bonds_accepted": 2, "angle_from_the_leaving_atom": 120}, {"atoms": "Si2–O6", "group": "OH₂", "length_ang": 2.561, "bond_order": 0.14, "charge": -0.79, "hydrogen_bonds_accepted": 0, "angle_from_the_leaving_atom": 152}, {"atoms": "Si2–H10", "group": "H", "length_ang": 1.473, "bond_order": 0.86, "charge": -0.2, "angle_from_the_leaving_atom": 86}, {"atoms": "Si2–H11", "group": "H", "length_ang": 1.474, "bond_order": 0.87, "charge": -0.19, "angle_from_the_leaving_atom": 88}]}, {"point": "the products' complex", "molecules": "SiH₃O₂⁻ + BH₄⁻ + NH₄⁺ + 3 H₂O", "free_energy_at_25_C_kJ_per_mol": {"ωB97M-V": -71.5, "PBE0-D3(BJ)": -66.2, "r²SCAN-D4": -80.2, "LC-ωPBE-D3(BJ)": -66.6, "CCSD(T)": -68.3, "ωB97M-V in C-PCM": -68.6}, "energy_without_thermal_terms_by_ωB97M-V_kJ_per_mol": -129.4, "centre": "Si2", "centre's_charge": 1.35, "centre's_neighbours": [{"atoms": "Si2–B3", "group": "BH₄, which leaves", "length_ang": 4.113, "bond_order": 0, "charge": -0.58}, {"atoms": "Si2–O1", "group": "OH", "length_ang": 1.667, "bond_order": 0.73, "charge": -0.93, "hydrogen_bonds_accepted": 0}, {"atoms": "Si2–O4", "group": "O", "length_ang": 1.605, "bond_order": 0.91, "charge": -1.04, "hydrogen_bonds_accepted": 3}, {"atoms": "Si2–H10", "group": "H", "length_ang": 1.491, "bond_order": 0.86, "charge": -0.23}, {"atoms": "Si2–H11", "group": "H", "length_ang": 1.494, "bond_order": 0.84, "charge": -0.25}]}], "barrier": {"at_25_C_kJ_per_mol": {"ωB97M-V": 148.9, "PBE0-D3(BJ)": 131.2, "r²SCAN-D4": 120.3, "LC-ωPBE-D3(BJ)": 141.8, "CCSD(T)": 152.3, "ωB97M-V in C-PCM": 146.9}, "range_over_the_methods_kJ_per_mol": 32.0, "that_range_as_percent_of_ωB97M-V's_barrier": 21, "by_ωB97M-V_it_runs": "from the separate reactants to saddle 1", "its_parts_by_ωB97M-V_kJ_per_mol": {"energy_in_a_vacuum": 18.6, "the_continuum": 79.2, "zero_point_energy": 0.3, "thermal_enthalpy": -2.5, "minus_T_times_entropy": 53.2}, "the_same_rise_by_the_structures'_B3LYP-D4_kJ_per_mol": 127.7}, "rates": [{"celsius": 25, "barrier_by_ωB97M-V_kJ_per_mol": 148.9, "log10_of_the_rate_per_second_with_1_mol_per_L_of_etchant": {"ωB97M-V": -13.3, "PBE0-D3(BJ)": -10.2, "r²SCAN-D4": -8.3, "LC-ωPBE-D3(BJ)": -12.0, "CCSD(T)": -13.9, "ωB97M-V in C-PCM": -12.9}, "log10_of_the_dilute_rate_constant_from_the_separate_reactants_by_ωB97M-V_L_per_mol_s": -13.3}, {"celsius": 80, "barrier_by_ωB97M-V_kJ_per_mol": 159.2, "log10_of_the_rate_per_second_with_1_mol_per_L_of_etchant": {"ωB97M-V": -10.7, "PBE0-D3(BJ)": -8.1, "r²SCAN-D4": -6.5, "LC-ωPBE-D3(BJ)": -9.6, "CCSD(T)": -11.2, "ωB97M-V in C-PCM": -10.4}}], "other_minima": [{"point": "intermediate 2", "what": "an adduct", "molecules": "BSiH₇O₂²⁻ + NH₄⁺ + 3 H₂O", "free_energy_at_25_C_kJ_per_mol": {"ωB97M-V": 103.0, "PBE0-D3(BJ)": 101.8, "r²SCAN-D4": 97.0, "LC-ωPBE-D3(BJ)": 103.7, "CCSD(T)": 112.9, "ωB97M-V in C-PCM": 110.5}, "energy_without_thermal_terms_by_ωB97M-V_kJ_per_mol": 37.2, "centre": "Si2", "centre's_charge": 0.92, "centre's_neighbours": [{"atoms": "Si2–B3", "group": "BH₃, which leaves", "length_ang": 2.027, "bond_order": 0.99, "charge": -0.8}, {"atoms": "Si2–O1", "group": "OH", "length_ang": 1.93, "bond_order": 0.43, "charge": -0.93, "hydrogen_bonds_accepted": 1, "angle_from_the_leaving_atom": 95}, {"atoms": "Si2–O4", "group": "OH", "length_ang": 1.952, "bond_order": 0.42, "charge": -0.94, "hydrogen_bonds_accepted": 1, "angle_from_the_leaving_atom": 94}, {"atoms": "Si2–H10", "group": "H", "length_ang": 1.506, "bond_order": 0.88, "charge": -0.24, "angle_from_the_leaving_atom": 127}, {"atoms": "Si2–H11", "group": "H", "length_ang": 1.508, "bond_order": 0.89, "charge": -0.23, "angle_from_the_leaving_atom": 122}]}], "net_reaction": {"about": "That bond's reaction with the neutral reagent, between separate molecules in the continuum with no explicit water, each at 1 mol/L but for water, which is pure. Against eight measured equilibria, ωB97M-V's net reactions are 28 kJ/mol (109%) too favourable for the four in which HF replaces a borate's OH, and 6 (47%) off on average for the rest.", "smiles": "O + [BH3-][SiH2]O >> O[SiH2]O + [BH4-]", "free_energy_at_25_C_kJ_per_mol": {"ωB97M-V": -101.6, "PBE0-D3(BJ)": -87.7, "r²SCAN-D4": -99.8, "LC-ωPBE-D3(BJ)": -93.5, "CCSD(T)": -99.8, "ωB97M-V in C-PCM": -100.9}, "energy_without_thermal_terms_by_ωB97M-V_kJ_per_mol": -90.1}, "other_saddles_or_held_points": {"about": "These are the structures' own B3LYP-D4 energies, with no thermal terms, above the reactants' complex. None is on the paths above.", "list": [{"between": ["the products' complex", "an intermediate with the bond whole"], "is_a_saddle": true, "energy_kJ_per_mol": 80.9, "changing_bonds_ang": ["Si–B 2.31", "Si–O 3.13"]}, {"between": ["the reactants' complex", "intermediate 2"], "is_a_saddle": true, "energy_kJ_per_mol": 90.5, "changing_bonds_ang": ["Si–O 2.19", "O–H 1.36", "N–H 1.18"]}]}, "starts_in_the_search": 8718, "series": ["SiH₂(OH) bound to a dopant, in which what changes is the group that leaves", "SiH₂(OH)–BH₃⁻ with each etchant"], "structures_ang": {"the separate cluster": ["B 1.036 -0.661 -0.185", "Si -0.645 0.398 -0.329", "O -1.423 0.702 1.164", "H 1.518 -0.784 -1.320", "H 0.787 -1.776 0.290", "H 1.832 -0.053 0.545", "H -1.763 -0.203 -1.136", "H -0.500 1.759 -0.964", "H -0.841 0.617 1.934"], "the reactants' complex": ["O 0.129 0.158 0.897", "Si -1.262 -0.802 1.124", "B -2.131 -1.371 -0.576", "O 2.183 -0.975 -0.494", "N 1.374 0.983 3.137", "O -0.892 0.749 -2.859", "O 0.144 2.266 -0.797", "O 1.456 -0.748 -3.194", "H 0.593 0.474 1.749", "H -0.797 -1.934 2.006", "H -2.128 -0.005 2.066", "H -2.630 -0.395 -1.149", "H -1.305 -1.931 -1.304", "H -3.034 -2.164 -0.278", "H 1.427 -0.584 0.014", "H 2.219 -1.900 -0.209", "H 0.803 1.620 3.699", "H 2.242 1.481 2.922", "H 1.627 0.201 3.746", "H -1.460 0.147 -2.336", "H -0.545 1.376 -2.179", "H -0.476 2.927 -0.456", "H 0.113 1.521 -0.140", "H 0.618 -0.235 -3.132", "H 1.731 -0.860 -2.256"], "saddle 1": ["O 0.997 -0.084 0.727", "Si 1.286 -0.171 -0.881", "B 0.833 1.416 -2.039", "O -0.372 -2.034 1.825", "N -2.427 -1.385 -0.466", "O -0.555 1.764 1.617", "O -1.846 1.236 -0.739", "O 2.994 -0.313 2.413", "H -1.840 -1.745 0.296", "H 0.651 -1.426 -1.433", "H 2.759 -0.425 -1.094", "H -0.362 1.648 -2.485", "H 1.214 2.491 -1.602", "H 1.262 1.159 -3.156", "H 0.108 -2.852 1.637", "H 0.174 -1.305 1.387", "H -0.079 2.607 1.593", "H -3.397 -1.613 -0.240", "H -2.186 -1.917 -1.305", "H -1.480 1.507 0.141", "H 0.112 1.063 1.288", "H -0.686 1.341 -1.654", "H -2.089 0.249 -0.640", "H 2.231 -0.234 1.758", "H 2.698 -0.977 3.053"], "intermediate 1": ["O 1.184 -0.467 -0.608", "Si 1.744 0.653 0.371", "B 0.660 2.711 0.978", "O -0.554 0.193 -2.612", "N -1.527 -0.250 2.544", "O 2.640 -1.791 -2.413", "O -0.895 -1.897 0.393", "O -2.688 -1.374 -1.558", "H 2.103 -1.285 -1.741", "H 2.956 1.344 -0.120", "H 1.858 0.222 1.781", "H 0.625 3.591 0.138", "H -0.295 2.625 1.727", "H 1.732 2.640 1.556", "H 0.101 -0.019 -1.900", "H -1.347 -0.321 -2.354", "H -2.511 -0.245 2.825", "H -1.286 0.714 2.300", "H -0.986 -0.481 3.380", "H 2.184 -1.638 -3.253", "H -1.152 -1.337 1.182", "H -0.107 -1.422 0.015", "H 0.478 1.660 0.236", "H -2.070 -1.629 -0.818", "H -2.849 -2.196 -2.046"], "saddle 2": ["O -0.467 -1.341 -1.156", "Si 0.701 -1.149 -0.095", "B 3.171 -1.325 -0.843", "O -1.880 0.792 -1.801", "N 0.483 3.158 1.173", "O -1.098 -0.732 1.680", "O -1.879 1.752 0.818", "O -2.662 -2.354 -0.073", "H -1.900 1.509 -0.136", "H 1.045 0.211 0.351", "H 0.971 -2.245 0.853", "H 3.596 -2.419 -1.185", "H 3.560 -0.384 -1.520", "H 3.258 -1.126 0.359", "H -1.310 -0.014 -1.602", "H -1.362 1.322 -2.425", "H 0.382 4.137 1.452", "H 1.056 2.707 1.891", "H 1.040 3.155 0.315", "H -1.776 -1.335 1.313", "H -1.415 0.174 1.430", "H -1.037 2.284 0.933", "H 1.926 -1.416 -1.184", "H -1.840 -2.047 -0.560", "H -2.565 -3.313 0.013"], "the products' complex": ["O 0.669 0.597 2.636", "Si 0.627 1.750 1.433", "B -1.821 -1.495 2.059", "O 0.837 1.152 -0.041", "N 0.263 -1.434 -0.524", "O -0.903 -0.844 -3.087", "O 3.207 0.908 -1.203", "O -0.705 1.690 -2.099", "H -0.015 -0.106 2.584", "H 1.719 2.681 1.837", "H -0.673 2.479 1.533", "H -2.830 -1.672 2.753", "H -1.857 -0.376 1.532", "H -1.769 -2.366 1.176", "H 0.538 -0.431 -0.282", "H 1.082 -2.048 -0.509", "H -0.436 -1.769 0.161", "H 3.765 0.405 -0.592", "H -0.161 -1.425 -1.474", "H -1.843 -1.063 -3.168", "H -0.882 0.108 -2.807", "H 2.330 1.003 -0.728", "H -0.809 -1.598 2.771", "H -0.226 2.316 -2.662", "H -0.108 1.539 -1.300"], "intermediate 2": ["O -1.044 -0.103 -2.689", "Si 0.497 0.461 -1.673", "B -0.567 1.625 -0.399", "O 2.189 0.721 -0.734", "N 1.551 -0.511 1.559", "O 0.254 1.806 2.786", "O -0.616 -2.347 1.057", "O -2.230 -1.794 -1.082", "H -1.637 0.652 -2.818", "H 0.753 -1.017 -1.545", "H 1.128 1.024 -2.922", "H 0.152 2.431 0.218", "H -1.416 2.269 -1.040", "H -1.162 0.901 0.412", "H 2.897 0.224 -1.171", "H 1.878 -0.040 0.645", "H 2.334 -0.976 2.025", "H 0.804 -1.207 1.353", "H 1.160 0.221 2.179", "H -0.564 1.572 3.251", "H -0.025 1.959 1.854", "H -0.326 -3.261 0.919", "H -1.186 -2.139 0.270", "H -1.799 -1.119 -1.710", "H -3.023 -1.351 -0.746"]}, "run_times": ["search by a learned potential (OrbMol-v2) plus a model of solvation (25 atoms): 552 s on 32 vCPUs (AMD EPYC).", "convergence of saddles, with the descents to their ends, by B3LYP-D4 in C-PCM water, in PySCF, 11 runs (25 atoms): 65 to 1,544 s each on 8 vCPUs (AMD EPYC, Intel Xeon).", "relaxation of the lowest candidates by B3LYP-D4 in C-PCM water, in PySCF, 6 runs (25 atoms): 49 to 3,150 s each on 8 vCPUs (AMD EPYC, Intel Xeon).", "vibrations by B3LYP-D4 in C-PCM water, in PySCF, 6 runs (25 atoms): 395 to 587 s each on 16 vCPUs (AMD EPYC, Intel Xeon).", "def2-TZVPD single points in PySCF, in four functionals in SMD water, and in ωB97M-V also in C-PCM and a vacuum, 13 runs (3 to 25 atoms): 18 to 661 s each on 4 vCPUs (AMD EPYC, Intel Xeon).", "search by a learned potential (OrbMol-v2) plus a model of solvation, 4 runs (3 to 9 atoms): 10 to 135 s each on 4 vCPUs (AMD EPYC, Intel Xeon).", "relaxation of the lowest candidates by B3LYP-D4 in C-PCM water, in PySCF, 5 runs (3 to 16 atoms): 14 to 155 s each on 4 vCPUs (AMD EPYC).", "vibrations by B3LYP-D4 in C-PCM water, in PySCF, 5 runs (3 to 16 atoms): 7 to 267 s each on 4 vCPUs (AMD EPYC).", "search by a learned potential (OrbMol-v2) plus a model of solvation (16 atoms): 433 s on 16 vCPUs (AMD EPYC)."]}